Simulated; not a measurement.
{"formula": "CsMg4Sb3", "space_group": "P4/mmm", "property": "effective masses", "method": {"name": "r²SCAN+rVV10 without spin–orbit coupling or phonons, as the bare bands' conductivity masses, averaged over each edge's carriers at 300 K", "program": "The DFT code and BoltzTraP2 26.3.1", "known_error": "In our tests against HSE06 with spin–orbit coupling, r²SCAN's mean masses were 8% off for the electrons of 12 semiconductors and 13% off for the holes of nine, which were mostly too light."}, "notes": ["A carrier's mass is the harmonic mean over directions.", "The distance to the next band is the least at one k-point, among the states within 0.1 eV of the edge.", "Spin–orbit coupling on its heavy atoms can change the masses markedly.", "Coordinates of k are in the reciprocal axes of the conventional cell.", "The remaining notes are on the crystal's structure and ground state.", "The gap in r²SCAN+rVV10 is typically 20 to 30% too narrow, by our tests.", "With spin–orbit coupling a gap in r²SCAN+rVV10 is usually too narrow, so it needn't be nearer the real one than the gap without."], "values": {"electron_mass_mₑ": 0.37, "electron_masses_by_direction_mₑ": {"in the ab plane": 0.33, "along c": 0.47}, "electron_density_of_states_mass_mₑ": 0.36, "effective_density_of_conduction_states_at_300_K_per_cm3": 5.5e+18, "conduction_bottom_at": "M", "distance_to_the_next_conduction_band_eV": 0.78, "hole_mass_mₑ": 0.92, "hole_masses_by_direction_mₑ": {"in the ab plane": 1.4, "along c": 0.56}, "hole_density_of_states_mass_mₑ": 2.1, "effective_density_of_valence_states_at_300_K_per_cm3": 7.9e+19, "valence_top_at": "near k = (0.09, 0.07, 0)", "distance_to_the_next_valence_band_eV": 0.0}, "structure": {"cell": {"a": 4.715, "c": 11.394}, "sites": [["Cs", "1a", 0, 0, 0], ["Mg", "4i", 0, 0.5, 0.3404], ["Sb", "1b", 0, 0, 0.5], ["Sb", "2h", 0.5, 0.5, 0.206]], "relaxed_in": "r²SCAN+rVV10", "starting_structure": "a calculated one, made by putting other elements into a structure from the Materials Project or the Crystallography Open Database and relaxing it with the learned potential PET-OMat"}, "ground_state": {"method": "r²SCAN+rVV10", "program": "dft", "energy_above_hull_meV_per_atom": 0, "magnetic_order": "none"}, "run_times": {"this_property": ["r²SCAN+rVV10 single point with band energies, 2 runs (8 atoms, 32 k-points): 7 s (bands at 1 k-point) and 21 s (bands at 30 k-points) on 4 vCPUs (Intel Xeon).", "r²SCAN+rVV10 single point with band energies, 5 runs (8 atoms, 32 k-points): from 7 s (bands at 242 k-points) to 16 s (bands at 320 k-points) on 16 vCPUs (Intel Xeon), summing to 49 s.", "BoltzTraP2, band interpolation and Boltzmann transport (8 atoms, 5 bands, 637 irreducible k-points): 11 s on 4 vCPUs (AMD EPYC).", "Together these used 16 vCPU-minutes."]}}